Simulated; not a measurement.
{"formula": "CoPSe", "space_group": "Pbca", "property": "point defect", "of": {"defect": "Sb on Se's site"}, "method": {"name": "r²SCAN supercell at one k-point, searched from several starting structures in PBEsol, corrected for its size, and set against HSE06's band edges", "program": "VASP 6.6.1, with our DFT code for the band edges and the permittivity, and pydefect 0.10.1 for the correction", "known_error": "Twenty-four acceptors' levels were 0.26 eV from measured ones on average, and mostly too deep; formation energies were 0.5 eV off for Schottky and Frenkel pairs, nearly all in halides, and a like calculation of neutral oxygen vacancies was 0.8 eV off."}, "notes": ["Charges from +1 to −1 were calculated, in a supercell of 96 atoms whose images lie 11.3 Å apart. There, at one mean-value k-point, away from Γ, VASP relaxed eight defect structures with PBEsol, and then, with r²SCAN, the best at each charge that the defect held. A relaxation stops, often at its first step in the second functional, once it is predicted to gain under 4 meV more in the first or 8 meV in the second, and that gain is counted. One that runs out of steps may have up to 50 meV left. The size correction (after Kumagai and Oba) uses a static permittivity of 22 to 23 by axis.", "This method can miss carriers that trap themselves on low-spin Co in its oxides, so it may miss one on Co here, and a shallow level may in truth be deep.", "Only the nearest neighbours are listed, so longer bonds may be left out. HSE06 may make the gap of a non-magnetic compound of Co far too wide, as it does pyrite's by over 1 eV, so levels may lie nearer one edge or both than is given. The edges' error also passes into the formation energies of charged states, and of those with a shallow or localised carrier."], "structure": {"cell": {"a": 5.577, "b": 5.659, "c": 11.191}, "sites": [["Co", "8c", 0.0135, 0.1787, 0.1198], ["P", "8c", 0.1264, 0.6807, 0.5648], ["Se", "8c", 0.1184, 0.0703, 0.3237]], "relaxed_in": "r²SCAN", "starting_structure": "a calculated one from the Materials Project"}, "values": {"host_band_gap_eV": 1.47, "stable_charges": [0, -1], "further_charges_may_be_stable": true, "transition_levels": [{"charges": "0/-1", "above_valence_band_eV": 0.01, "below_conduction_band_eV": 1.45, "kind": "shallow acceptor"}], "formation_energy_with_fermi_level_at_valence_band_top_eV": {"0": 1.66, "-1": 1.67}, "formation_energy_with_fermi_level_in_mid_gap_eV": 0.94, "growth_for_these_energies": {"favours_the_defect": "most", "chemical_potentials_from_elements_at_0_K_eV": {"Sb": -0.09, "Se": -0.42}, "in_equilibrium_with": ["solid CoP from the Materials Project", "solid Sb₂Se₃ from the Materials Project"]}}, "ground_state": {"method": "r²SCAN", "program": "our DFT code", "energy_above_hull_meV_per_atom": 0, "magnetic_order": "none"}, "notes_on_the_results": {"notes": ["Aligned by the mean electrostatic potential, HSE06's valence-band top lies 0.32 eV below r²SCAN's, and its conduction-band bottom 0.32 eV above r²SCAN's, whose gap is 0.83 eV with the supercell's settings. Unless it is said below, a deep level stays put while those edges move, so its depth changes by that edge's shift.", "The level (0/−1) is shallow: no deeper state of its hole was found by a search that began in PBEsol, and a hydrogen-like model with a calculated band mass of 0.54 free-electron masses binds it by roughly 0.015 eV.", "At a charge of −1, it has 1 P at 2.44 Å and 3 Co at 2.47 to 2.50 Å, where Se had 1 P at 2.33 Å and 3 Co at 2.37 to 2.43 Å.", "These further numbers aren't settled. A state at a charge of +1 isn't counted, since a carrier is too loosely held for this method to be trusted on its energy. If it is counted, then by r²SCAN's own states, at +1 and −1, (+1/−1) lies 0.08 eV above the valence-band top. A carrier in a wide orbital is counted from its band edge there, and moves with it from r²SCAN to HSE06. The energy of so spread a hole depends on the cell. At its one k-point, the perfect crystal's highest filled level lies 0.14 eV below the valence-band top.", "The remaining notes are on the crystal's structure and ground state.", "At its size, the gap in r²SCAN is typically 20 to 40% too narrow, by our tests, and can be under half the real one."]}, "run_times": {"this_property": ["Our DFT code, r²SCAN single point (24 atoms, 24 k-points): 16 s on 4 vCPUs (Intel Xeon).", "Our DFT code, HSE06 single point with band energies (24 atoms, 75 k-points, bands at 6 k-points): 9.3 min on 32 vCPUs (Intel Xeon).", "Our DFT code, r²SCAN single point with band energies (24 atoms, 64 k-points, bands at 4 k-points): 47 s on 4 vCPUs (Intel Xeon).", "Our DFT code, r²SCAN DFPT Γ-point phonons, permittivity and Born charges with their ground state (24 atoms, 64 k-points, further k-points of its own for the field's response): 4.0 min on 16 vCPUs (Intel Xeon).", "pydefect, finite-size charge corrections, 8 runs: 1 to 3 s each on 4 vCPUs (AMD EPYC), summing to 17 s.", "Its runs, timed or not, include those on the perfect crystal, and any on an element, but not those behind its hull of competing phases."]}}